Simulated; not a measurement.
{"formula": "Sr2YNi2AlO7", "space_group": "Ima2", "property": "magnetic ground state among collinear orders", "method": {"name": "r²SCAN+U (U = 2.4 eV on Ni)", "program": "dft", "known_error": "On oxides and halides with a U in our tests, it told rightly whether a magnet has a net moment or is an antiferromagnet in 158 of 184, missed measured ordered moments by 0.3 μB on average, and gave an order to 10 of 11 that really have none. Its competing phases and elements may have used any of our builds. Put on one zero, their energies agreed within 0.13 meV per atom in nine of ten, but about one magnetic run in fifty ended in another state."}, "notes": ["The moments are spins alone, and a site's is that within a sphere whose radius is about 0.4 of its atom's shortest bond.", "A label such as O4 counts that element's sites, in the structure's order.", "In our tests on oxides of divalent Mn or Ni, the gap in r²SCAN with a U was mostly too narrow, by up to 1.8 eV."], "caution": "Some of these results are doubtful; see the notes after them.", "structure": {"cell": {"a": 21.712, "b": 5.614, "c": 5.481}, "sites": [["Sr", "8c", 0.1515, 0.0161, 0], ["Y", "4a", 0, 0, -0.005], ["Ni", "8c", 0.0836, 0.4993, 0.0022], ["Al", "4b", 0.25, 0.5757, 0.9719], ["O", "4b", 0.25, 0.6656, 0.6601], ["O", "8c", 0.0636, 0.2316, 0.2348], ["O", "8c", 0.0703, 0.7309, 0.2721], ["O", "8c", 0.1785, 0.0578, 0.5218]], "relaxed_in": "r²SCAN+U (U = 2.4 eV on Ni)", "starting_structure": "a calculated one from the Materials Project"}, "values": {"magnetic_order": "antiferromagnetic", "kind_of_order_is_decided_in_this_method": true, "net_moment_μB_per_formula_unit": 0.0, "site_moments_μB": {"Ni": [1.61, -1.61], "O4": [0.04, -0.04]}, "list_of_orders": [{"order": "the ground state's order (spins opposed in all of the Ni–Ni pairs at 3.68 Å, all at 3.93 Å and all at 7.20 Å)", "energy_meV_per_magnetic_atom": -49}, {"order": "spins opposed in all of the Ni–Ni pairs at 3.68 Å, all at 3.93 Å and none at 7.20 Å", "energy_meV_per_magnetic_atom": -48}, {"order": "spins opposed in none of the Ni–Ni pairs at 3.68 Å, all at 3.93 Å and all at 7.20 Å", "energy_meV_per_magnetic_atom": -46}, {"order": "spins opposed in none of the Ni–Ni pairs at 3.68 Å, all at 3.93 Å and none at 7.20 Å", "energy_meV_per_magnetic_atom": -45}, {"order": "parallel spins", "energy_meV_per_magnetic_atom": 0}]}, "ground_state": {"method": "r²SCAN+U", "program": "dft", "energy_above_hull_meV_per_atom": 54}, "notes_on_the_results": {"notes": ["By their coarse meshes of k-points, the list's energies can be several meV off.", "Spins are opposed in all of the Ni–Ni pairs at 3.63 Å and in all at 3.92 Å. The pairs that O bridges at over 140° are Ni–O–Ni at 3.92 Å (154 to 161°), all opposed.", "This is the lowest state found from 14 collinear starts. The list's distances and energies, per Ni, are from rougher runs with fewer k-points, on the structure relaxed from parallel spins. With the two compared states relaxed and with the full k-points, this state lies 52 meV per Ni below parallel spins. The list leaves out further states, from −35 up."]}}